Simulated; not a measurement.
{"formula": "MgCo2Ge", "space_group": "Fm-3m", "property": "plasma frequency and Fermi velocity", "method": {"name": "r²SCAN", "program": "The DFT code and BoltzTraP2 26.3.1", "known_error": "In our tests on 28 metals, its plasma frequencies missed the measured ones by 13% in the median and were mostly too high, most of all in the magnets Fe and FeSn, at 1.7 and 2.6 times the measured."}, "notes": ["BoltzTraP2 interpolated the bands from 205 irreducible k-points. The sums over the Fermi surface are at 300 K, without spin–orbit coupling, averaged over magnetic domains. The plasma frequency is Drude's, unscreened. All electrons are taken to have one mean free path λ, which isn't calculated. Correlations that make electrons heavier are left out.", "These are the figures of the magnetic order that is given, and can change much with that order.", "The remaining notes are on the crystal's structure and ground state.", "r²SCAN puts the magnetic metals Cr, Fe and Co too low in energy beside many of their compounds, so one that has been made can seem unstable, most of all where that element is among its competing phases.", "r²SCAN can give a metal moments that are too large, or that the real one lacks, and can choose the wrong order."], "caution": "The crystal's structure or ground state is in some doubt; see the notes after the results.", "structure": {"cell": {"a": 5.798}, "sites": [["Mg", "4a", 0, 0, 0], ["Co", "8c", 0.25, 0.25, 0.25], ["Ge", "4b", 0.5, 0.5, 0.5]], "relaxed_in": "r²SCAN", "starting_structure": "a calculated one from the Alexandria database"}, "values": {"plasma_frequency_eV": 4.02, "rms_fermi_velocity_1e5_m_per_s": 6.02, "resistivity_times_mean_free_path_1e-16_ohm_m2": 18.8}, "ground_state": {"method": "r²SCAN", "program": "dft", "energy_above_hull_meV_per_atom": 130, "magnetic_order": "antiferromagnetic"}, "notes_on_the_results": {"notes": ["On their own k-mesh, these sums have 0.21 states per eV and atom at the Fermi level.", "The remaining notes are on the crystal's structure and ground state.", "In its magnetic order, a distortion strains the crystal by up to 2.7%, which is averaged out in the structure that is given."]}, "run_times": {"this_property": ["r²SCAN single point with band energies, 3 runs (8 atoms, 864 k-points, spin-polarised): from 10 s (bands at 84 k-points) to 20 s (bands at 320 k-points) on 16 vCPUs (AMD EPYC), summing to 40 s.", "BoltzTraP2, band interpolation and Boltzmann transport, 2 runs (8 atoms, 12 bands): 9 s (84 irreducible k-points) and 9 s (205 irreducible k-points) on 4 vCPUs (AMD EPYC).", "Together these used 12 vCPU-minutes."]}}